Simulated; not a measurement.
{"formula": "NaNbSe2", "space_group": "P6_3/mmc", "property": "elastic stiffness", "method": {"name": "r²SCAN, from the stresses under strains of about 1% with the atoms relaxed, at 0 K", "program": "dft", "known_error": "In our tests of r²SCAN on semiconductors and insulators without moments, the bulk modulus was typically 6% from the measured one (167 crystals), and the shear modulus 4%, mostly too high (57)."}, "notes": ["The constants are the independent ones, in Voigt's notation, with x along a and y in the plane of a and b.", "The first three moduli are a polycrystal's, as Hill's means of Reuss's and Voigt's bounds, and they give the sound speeds and the Debye temperature. The hydrostatic bulk modulus is a single crystal's, in the limit of zero pressure. The minimum conductivity is Cahill's estimate of what vibrations alone would carry in the same solid fully disordered, at high temperature, and isn't the crystal's.", "An elastically stable crystal can still have unstable vibrations."], "structure": {"cell": {"a": 3.565, "c": 14.838}, "sites": [["Na", "2a", 0, 0, 0], ["Nb", "2b", 0, 0, 0.25], ["Se", "4f", "1/3", "2/3", 0.1395]], "relaxed_in": "r²SCAN", "starting_structure": "a calculated one from the Materials Project"}, "values": {"bulk_modulus_GPa": 68.4, "shear_modulus_GPa": 44.5, "young_modulus_GPa": 110, "poisson_ratio": 0.23, "elastically_stable": true, "elastic_constants_GPa": {"C11": 140, "C12": 42.4, "C13": 33.8, "C33": 119, "C44": 39.4}, "density_g_per_cm3": 5.57, "hydrostatic_bulk_modulus_GPa": 68.1, "bulk_modulus_bounds_GPa": [68.1, 68.8], "shear_modulus_bounds_GPa": [44.2, 44.8], "universal_anisotropy_index": 0.08, "bulk_over_shear_modulus": 1.54, "young_moduli_along_x_y_z_GPa": [122, 122, 106], "linear_compressibilities_along_x_y_z_per_TPa": [4.37, 4.37, 5.94], "longitudinal_sound_speed_km_per_s": 4.79, "transverse_sound_speed_km_per_s": 2.83, "mean_sound_speed_km_per_s": 3.13, "debye_temperature_K": 341, "minimum_lattice_thermal_conductivity_W_per_m_K": 0.78}, "ground_state": {"method": "r²SCAN", "program": "dft", "energy_above_hull_meV_per_atom": 0, "magnetic_order": "none"}, "notes_on_the_results": {"notes": ["The remaining notes are on the crystal's structure and ground state.", "At its size, the gap in r²SCAN is typically 20 to 40% too narrow, by our tests, and can be under half the real one."]}, "run_times": {"this_property": ["r²SCAN relaxation in a fixed cell for the elastic constants, 5 runs (8 atoms, 432 k-points): from 8 s (2 steps) to 21 s (3 steps) on 16 vCPUs (AMD EPYC), summing to 65 s."]}}